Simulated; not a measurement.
{"formula": "SrCa3(CO3)4", "space_group": "R32", "property": "Raman spectrum", "method": {"name": "harmonic modes at Γ, from force constants, Born charges and Raman tensors by perturbation theory in r²SCAN, with Placzek's formula for a powder's areas at 532 nm and 300 K, off resonance", "program": "The DFT code, with our own scripts for the modes, their symmetries and their areas", "known_error": "In our tests on 40 insulators, half of 110 measured Raman lines were met within 1.4%, and nine in ten within 7%; none of those crystals had an imaginary mode at Γ."}, "notes": ["Strongest means of largest area. Widths aren't calculated, and a narrow line may stand taller.", "A mode whose frequency is imaginary or zero has no Raman strength.", "Only a few kinds of bond are examined in naming a mode's motion, so it may also stretch others.", "A negative frequency is an imaginary one.", "Stability away from Γ wasn't calculated.", "The remaining notes are on the crystal's structure and ground state.", "The gap in r²SCAN is typically 20 to 30% too narrow, by our tests."], "caution": "Some of these results are doubtful; see the notes after them.", "structure": {"cell": {"a": 10.159, "c": 8.736}, "sites": [["Sr", "3a", 0, 0, 0], ["Ca", "9d", 0.5324, 0, 0], ["C", "3b", 0, 0, 0.5], ["C", "9e", 0.466, 0, 0.5], ["O", "9e", 0.5929, 0, 0.5], ["O", "9e", 0.8735, 0, 0.5], ["O", "18f", 0.0072, 0.2064, 0.8262]], "relaxed_in": "r²SCAN", "starting_structure": "a calculated one from the Alexandria database"}, "values": {"lines_allowed_by_symmetry": 26, "strongest_line_cm-1": null, "strongest_line_percent_of_area": null, "strongest_line_efficiency_1e-9_per_cm_per_sr": null, "total_efficiency_1e-9_per_cm_per_sr": null, "lines": [{"frequency_cm-1": -21, "symmetry": "E", "area_percent_of_strongest": null, "kinetic_energy_and_motion": "O 57%, Sr 27%, Ca 15%"}, {"frequency_cm-1": 89, "symmetry": "E", "area_percent_of_strongest": null, "kinetic_energy_and_motion": "O 58%, Ca 23%; shifts CO₃ groups"}, {"frequency_cm-1": 106, "symmetry": "A1", "area_percent_of_strongest": null, "kinetic_energy_and_motion": "O 52%, Ca 35%; shifts CO₃ groups"}, {"frequency_cm-1": 116, "symmetry": "E", "area_percent_of_strongest": null, "kinetic_energy_and_motion": "O 59%, Ca 19%; shifts CO₃ groups"}, {"frequency_cm-1": 166, "symmetry": "E", "area_percent_of_strongest": null, "kinetic_energy_and_motion": "O 79%, Ca 16%; turns CO₃ groups"}, {"frequency_cm-1": 174, "symmetry": "E", "area_percent_of_strongest": null, "kinetic_energy_and_motion": "O 51%, Sr 25%, Ca 20%"}, {"frequency_cm-1": 186, "symmetry": "E", "area_percent_of_strongest": null, "kinetic_energy_and_motion": "O 56%, Ca 28%; shifts CO₃ groups"}, {"frequency_cm-1": 220, "symmetry": "E", "area_percent_of_strongest": null, "kinetic_energy_and_motion": "O 69%, Ca 29%; turns CO₃ groups"}, {"frequency_cm-1": 231, "symmetry": "A1", "area_percent_of_strongest": null, "kinetic_energy_and_motion": "O 57%, Ca 42%"}, {"frequency_cm-1": 266, "symmetry": "E", "area_percent_of_strongest": null, "kinetic_energy_and_motion": "O 81%; turns CO₃ groups"}, {"frequency_cm-1": 301, "symmetry": "E", "area_percent_of_strongest": null, "kinetic_energy_and_motion": "O 55%, Ca 39%"}, {"frequency_cm-1": 309, "symmetry": "E", "area_percent_of_strongest": null, "kinetic_energy_and_motion": "O 60%, Ca 36%"}, {"frequency_cm-1": 326, "symmetry": "E", "area_percent_of_strongest": null, "kinetic_energy_and_motion": "O 56%, Ca 40%"}, {"frequency_cm-1": 337, "symmetry": "A1", "area_percent_of_strongest": null, "kinetic_energy_and_motion": "O 73%, Ca 23%"}, {"frequency_cm-1": 692, "symmetry": "E", "area_percent_of_strongest": null, "kinetic_energy_and_motion": "O 92%; bends CO₃ groups"}, {"frequency_cm-1": 702, "symmetry": "A1", "area_percent_of_strongest": null, "kinetic_energy_and_motion": "O 92%; bends CO₃ groups"}, {"frequency_cm-1": 705, "symmetry": "E", "area_percent_of_strongest": null, "kinetic_energy_and_motion": "O 91%; bends CO₃ groups"}, {"frequency_cm-1": 716, "symmetry": "E", "area_percent_of_strongest": null, "kinetic_energy_and_motion": "O 91%; bends CO₃ groups"}, {"frequency_cm-1": 862, "symmetry": "E", "area_percent_of_strongest": null, "kinetic_energy_and_motion": "C 78%, O 22%; bends CO₃ groups"}, {"frequency_cm-1": 1102, "symmetry": "A1", "area_percent_of_strongest": null, "kinetic_energy_and_motion": "O 100%; stretches C–O symmetrically"}, {"frequency_cm-1": 1102, "symmetry": "E", "area_percent_of_strongest": null, "kinetic_energy_and_motion": "O 100%; stretches C–O symmetrically"}, {"frequency_cm-1": 1109, "symmetry": "A1", "area_percent_of_strongest": null, "kinetic_energy_and_motion": "O 100%; stretches C–O symmetrically"}, {"frequency_cm-1": 1423, "symmetry": "E", "area_percent_of_strongest": null, "kinetic_energy_and_motion": "C 73%, O 27%; stretches C–O antisymmetrically"}, {"frequency_cm-1": 1452, "symmetry": "E", "area_percent_of_strongest": null, "kinetic_energy_and_motion": "C 73%, O 27%; stretches C–O antisymmetrically"}, {"frequency_cm-1": 1456, "symmetry": "A1", "area_percent_of_strongest": null, "kinetic_energy_and_motion": "C 73%, O 26%; stretches C–O antisymmetrically"}, {"frequency_cm-1": 1472, "symmetry": "E", "area_percent_of_strongest": null, "kinetic_energy_and_motion": "C 73%, O 27%; stretches C–O antisymmetrically"}], "optical_modes_by_where_symmetry_allows_them": {"Raman": "7A1", "infrared": "12A2", "Raman and infrared": "19E"}, "mean_electronic_permittivity": 2.58}, "ground_state": {"method": "r²SCAN", "program": "dft", "energy_above_hull_meV_per_atom": 19, "magnetic_order": "none"}, "notes_on_the_results": {"notes": ["By the unsettled areas, the line of largest area above 50 cm⁻¹, at 1109 cm⁻¹ and of symmetry A1, has an efficiency of 22.3 × 10⁻⁹ per cm and steradian, and 23% of the area of all the transverse lines above 50 cm⁻¹. Together, they have 98.5 × 10⁻⁹ per cm and steradian.", "The line at 266 cm⁻¹ is 72% as strong as the strongest, so the calculation's error could make them change places.", "No strongest line or area counts as a value, since the structure is unstable as calculated.", "In the vibration at 1109 cm⁻¹, with the largest move of an atom taken as 0.1 Å, the first-order changes of length include +0.02 to +0.10 Å for C–O (1.28 to 1.29 Å long) and −0.06 to −0.02 Å for Ca–O (2.31 to 2.36 Å long, and changing most at 2.35).", "For the three strongest lines by the unsettled areas, the sites with at least 15% of the kinetic energy are: O2 (82%) in the A1 line at 1109 cm⁻¹; O3 (52%) and O1 (24%) in the E line at 266 cm⁻¹; O2 (48%), Ca (29%) and O3 (20%) in the E line at 220 cm⁻¹. An element's sites are numbered in the structure's order.", "An imaginary frequency means that in r²SCAN the crystal would distort along that vibration. Moving the atoms along the vibration at 46i cm⁻¹ would lower the space group to R3.", "Polar modes are given at their transverse frequencies, with only the Raman area that is scattered within about 15 cm⁻¹ of those. Their longitudinal and oblique waves scatter at other frequencies, up to 1576 cm⁻¹, and are left out of the lines, the total and the shares.", "An imaginary mode, A2 at 46i cm⁻¹, isn't Raman-active, and so isn't among the lines."]}, "run_times": {"this_property": ["r²SCAN DFPT Γ-point phonons, permittivity and Born charges with their ground state (20 atoms, 54 k-points, further k-points of its own for the field's response): 41 s on 16 vCPUs (AMD EPYC).", "r²SCAN DFPT Raman tensors and χ⁽²⁾ with their ground state (20 atoms, 3×3×3 k-mesh, further k-points of its own for the field's response): 48 s on 16 vCPUs (Intel Xeon).", "Together these used 24 vCPU-minutes."]}}